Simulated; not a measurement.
{"formula": "Zn3MoN4", "space_group": "Pmn2_1", "property": "Seebeck coefficient against doping and temperature", "of": {"carriers": "holes"}, "method": {"name": "Boltzmann equation at a constant relaxation time, on r²SCAN's bands with spin–orbit coupling", "program": "The DFT code and BoltzTraP2 26.3.1"}, "notes": ["BoltzTraP2 interpolated the bands from 189 k-points that symmetry leaves distinct, and misses further points near the edges by about 1 meV.", "Each mass is that of one parabolic band with as many holes and the same conductivity or Seebeck coefficient.", "The values without an axis are for grains of all orientations side by side.", "While one sign of carrier conducts, the coefficient depends on how the relaxation time changes with energy, and not on its length. The second set of values has scattering in proportion to the density of states, which in doped crystals missed measurements by more, nearly always falling short, and sometimes had the wrong sign.", "Doping only moves the Fermi level in the static crystal's bands, which is crude at 10²¹ per cm³. Phonon drag and polarons are left out, and whether the crystal can be so doped or so heated isn't calculated.", "The remaining notes are on the crystal's structure and ground state.", "The gap in r²SCAN is typically 20 to 30% too narrow, by our tests."], "caution": "Some of these results are doubtful; see the notes after them.", "values": {"net_doping_per_cm3": [1e+18, 1e+19, 1e+20, 1e+21], "seebeck_coefficient_microvolt_per_K": {"300 K": [555, 358, 176, 80], "600 K": [678, 480, 290, 139], "900 K": [758, 560, 364, 188]}, "seebeck_coefficient_with_scattering_by_density_of_states_microvolt_per_K": {"300 K": [490, 294, 117, 2], "600 K": [588, 390, 198, 38], "900 K": [657, 459, 263, 85]}, "seebeck_coefficient_by_axis_microvolt_per_K": {"a": {"300 K": [540, 343, 164, 112], "600 K": [690, 493, 306, 167], "900 K": [777, 580, 385, 208]}, "b": {"300 K": [564, 367, 184, 61], "600 K": [668, 470, 276, 110], "900 K": [732, 534, 337, 155]}, "c": {"300 K": [556, 360, 177, 78], "600 K": [681, 483, 292, 145], "900 K": [768, 570, 376, 203]}}, "conductivity_over_relaxation_time_1e18_per_ohm_m_s": {"300 K": [0.017, 0.17, 1.6, 13], "600 K": [0.013, 0.13, 1.3, 10], "900 K": [0.0097, 0.097, 0.95, 8.0]}, "conductivity_over_relaxation_time_by_axis_1e18_per_ohm_m_s": {"a": {"300 K": [0.014, 0.14, 1.2, 9.9], "600 K": [0.011, 0.11, 1.0, 9.1], "900 K": [0.0085, 0.085, 0.83, 7.5]}, "b": {"300 K": [0.02, 0.2, 1.9, 16], "600 K": [0.016, 0.16, 1.5, 11], "900 K": [0.011, 0.11, 1.0, 8.1]}, "c": {"300 K": [0.016, 0.16, 1.6, 12], "600 K": [0.013, 0.13, 1.3, 10], "900 K": [0.0099, 0.099, 0.97, 8.4]}}, "fermi_level_below_the_valence_band_top_eV": {"300 K": [-0.1, -0.04, 0.03, 0.17], "600 K": [-0.27, -0.15, -0.03, 0.13], "900 K": [-0.48, -0.3, -0.12, 0.08]}, "conductivity_mass_in_electron_masses": {"300 K": [1.7, 1.7, 1.8, 2.2], "600 K": [2.1, 2.1, 2.2, 2.7], "900 K": [2.9, 2.9, 3.0, 3.5]}, "seebeck_mass_in_electron_masses": {"300 K": [1.6, 1.6, 1.7, 2.8], "600 K": [2.1, 2.1, 2.2, 2.7], "900 K": [2.6, 2.6, 2.6, 2.9]}, "highest_power_factor_over_relaxation_time_1e10_W_per_m_K2_s": {"300 K": 8.0, "600 K": 20, "900 K": 28}, "doping_at_that_power_factor_per_cm3": {"300 K": 1e+21, "600 K": 1e+21, "900 K": 1e+21}, "seebeck_coefficient_at_that_power_factor_microvolt_per_K": {"300 K": 80, "600 K": 139, "900 K": 188}, "with_a_coefficient_of_at_least_100_microvolt_per_K": {"highest_power_factor_over_relaxation_time_1e10_W_per_m_K2_s": {"300 K": 5.9}, "doping_at_that_power_factor_per_cm3": {"300 K": 4e+20}, "seebeck_coefficient_at_that_power_factor_microvolt_per_K": {"300 K": 101}}, "gap_of_these_bands_eV": 2.45}, "structure": {"cell": {"a": 6.499, "b": 5.622, "c": 5.297}, "sites": [["Zn", "2a", 0, 0.1669, 0], ["Zn", "4b", 0.2486, 0.3323, 0.4989], ["Mo", "2a", 0, 0.8299, 0.5001], ["N", "2a", 0, 0.1429, 0.6163], ["N", "2a", 0, 0.8289, 0.1505], ["N", "4b", 0.2368, 0.6735, 0.6158]], "relaxed_in": "r²SCAN", "starting_structure": "a calculated one from the Materials Project"}, "ground_state": {"method": "r²SCAN", "program": "dft", "energy_above_hull_meV_per_atom": 0, "magnetic_order": "none"}, "notes_on_the_results": {"notes": ["The bands have a gap of 2.45 eV, against a gap of 2.46 eV without spin–orbit coupling.", "Within 0.3 eV of their top, the valence bands have maxima at the zone-boundary point k = (0, 0.5, 0) (one valley), at a point near k = (0, 0, 0.29) (2 valleys, 0.17 eV lower), at a point near k = (0.5, 0.18, 0.31) (4 valleys, 0.24 eV lower) and at the zone-boundary point k = (0.5, 0.5, 0) (one valley, 0.30 eV lower). Here k is in the reciprocal axes of the conventional cell. Valleys with a barrier of under 15 meV between them count as one.", "The highest power factor is sought among the dopings of 10¹⁷ to 10²¹ per cm³ that give the coefficient the carriers' own sign, and leave the Fermi level within 0.5 eV of the gap. At 300, 600 and 900 K it is still rising at one of those limits. At 300 K its coefficient is under 100 μV/K in size, so the carriers' own conduction of heat would leave a poor thermoelectric."], "on_the_method": {"known_error": "In our only tests with gaps over 1 eV in r²SCAN, on three oxides and TiCoSb, whose gaps reach 2.2 eV, it fell short of all 14 measured coefficients, typically by a third."}}, "run_times": {"this_property": ["r²SCAN+SOC single point with band energies, 2 runs (16 atoms, 48 k-points): 61 s (bands at 45 k-points) and 65 s (bands at 6 k-points) on 4 vCPUs.", "r²SCAN+SOC single point with band energies (16 atoms, 48 k-points, bands at 178 k-points): 5 s on one H100 GPU.", "BoltzTraP2, band interpolation and Boltzmann transport (16 atoms, 26 bands, 189 irreducible k-points): 8 s on 4 vCPUs (AMD EPYC).", "BoltzTraP2, band interpolation and search for valleys (16 atoms, 26 bands, 189 irreducible k-points): 3 s on 4 vCPUs (AMD EPYC).", "Together these used 9.1 vCPU-minutes and 5 s of an H100."]}}